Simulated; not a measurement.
{"formula": "La6Cu8P8O3", "space_group": "C222", "property": "orbital make-up of the electronic states", "method": {"name": "r²SCAN, with Löwdin's projections of the states", "program": "our DFT code", "known_error": "In our tests on 61 crystals, our DFT code and VASP agreed within 0.05 eV on a centre and 1 point on a share nine times in ten, but another choice of orbitals often changes a share by 10 to 60% of itself, and typically moves a centre by 0.1 eV, or by 0.3 for an early metal's d and 0.7 for a metal's p."}, "notes": ["Our DFT code projects the states on free atoms' orbitals, made orthogonal by Löwdin's method, and our own script averages over energy, so counts and shares are approximate.", "A shell's centre is the mean energy of the middle 80% of its filled states, over all its element's atoms, and its marks are the means around their 10% and 90% points. Its count includes its share of the bonds, so a formally empty shell has one too.", "What a shell has below the lowest energy that is counted, as in the 2s bands of N, O and F, is left out, so its count can be short.", "Energies are from the Fermi level, and states are counted down to −12 eV. A shell may have gaps between its marks, so its centre is a mean and needn't be a level. Weight in a distant band can pull a mark far out, and the centre too.", "Densities of states are of both spins, and are converged to about 5%, except beside narrow peaks and in dips. Those at the Fermi level are averaged over about 0.1 eV, so beside a steep edge they take in its tail.", "The rest of the states lies in shells that aren't named, such as most elements' outer s, or in no orbital, as between the atoms. Most metals' empty p shells aren't projected on, so their neighbours' counts and shares take in part of that weight.", "The d shell of La is wide enough to take in part of the neighbours' states, so its weight in the filled states and at the Fermi level can be too high.", "The f shell of La is empty in the free atom, so its count is mixed in from other states, and its weight in the filled states and at the Fermi level depends much on the projection.", "The remaining notes are on the crystal's structure and ground state.", "r²SCAN binds monovalent Cu in oxides too weakly against divalent Cu and the metal, by about 0.1 eV for each Cu atom in our test against measurement. So it makes Cu₂O unstable against CuO and Cu, though the real one is stable.", "r²SCAN puts Cu's and Ag's filled d levels too high, so such a compound's gap is typically 0.6 to 1.1 eV too narrow, and can close."], "values": {"filled_shells": {"La 5d": {"electrons_per_atom": 1.8, "centre_eV": -3.78, "lower_mark_eV": -7.9, "upper_mark_eV": -1.0}, "La 4f": {"electrons_per_atom": 0.2, "centre_eV": -2.77, "lower_mark_eV": -5.3, "upper_mark_eV": -0.5}, "Cu 3d": {"electrons_per_atom": 9.7, "centre_eV": -3.59, "lower_mark_eV": -4.9, "upper_mark_eV": -2.1}, "P 3p": {"electrons_per_atom": 3.9, "centre_eV": -3.95, "lower_mark_eV": -6.5, "upper_mark_eV": -1.1}, "O 2p": {"electrons_per_atom": 4.7, "centre_eV": -4.3, "lower_mark_eV": -5.2, "upper_mark_eV": -3.3}}, "states_at_the_fermi_level_per_eV_per_atom": 0.14, "mean_states_per_eV_per_atom_in_ranges_from_the_fermi_level": {"−1.5 to 0 eV": 0.3, "−0.3 to 0 eV": 0.16, "0 to 0.3 eV": 0.17, "0 to 1.5 eV": 0.25}, "shares_at_the_fermi_level_percent": {"P 3p": 40, "La 5d": 22, "Cu 3d": 16, "La 4f": 7, "O 2p": 1, "the rest": 14}, "states_at_the_fermi_level_per_eV_per_atom_of_its_element": {"La 5d": 0.12, "La 4f": 0.041, "Cu 3d": 0.066, "P 3p": 0.17, "O 2p": 0.009}}, "structure": {"cell": {"a": 5.687, "b": 26.515, "c": 5.687}, "sites": [["La", "4k", 0.25, 0.25, 0.2501], ["La", "8l", 0.2336, 0.4486, 0.7663], ["Cu", "4g", 0, 0.1553, 0], ["Cu", "4g", 0, 0.3446, 0], ["Cu", "4h", 0, 0.1566, 0.5], ["Cu", "4h", 0, 0.3446, 0.5], ["P", "8l", 0.246, 0.1088, 0.2541], ["P", "8l", 0.2498, 0.2932, 0.7507], ["O", "2a", 0, 0, 0], ["O", "2b", 0, 0.5, 0], ["O", "2c", 0.5, 0, 0.5]], "relaxed_in": "r²SCAN", "starting_structure": "a guess, made by putting other elements into another crystal's structure, and relaxing or resizing it with learned potentials"}, "ground_state": {"method": "r²SCAN", "program": "our DFT code", "energy_above_hull_meV_per_atom": 22, "magnetic_order": "none"}, "notes_on_the_results": {"notes": ["Within 1.5 eV of the Fermi level the density of states, per eV and atom and averaged over about 0.1 eV, is highest (0.57) at the upper end of that range. Within 1.5 eV of the Fermi level it is lowest (0.12) at −0.35 eV."]}, "run_times": {"this_property": ["Our DFT code, r²SCAN single point with density of states (25 atoms, 294 k-points, 12×12×12 k-mesh for the density of states): 11 min on 16 vCPUs (Intel Xeon)."]}}